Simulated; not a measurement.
{"formula": "K2Na2P4O12·2H2O", "space_group": "P-1", "property": "relaxed structure and formation energy", "method": {"name": "r²SCAN", "program": "dft", "known_error": "On oxides and halides in our tests, it missed measured formation enthalpies by 0.07 eV per atom and volumes by 1% on average. Its competing phases and elements may have used any of our builds. Put on one zero, their energies agreed within 0.13 meV per atom in nine of ten, but about one magnetic run in fifty ended in another state."}, "notes": ["The hull is built from a list of measured and predicted phases of these elements, in the same method. Most of those were relaxed by a learned potential and then loosely by DFT, which in a few left the potential's cell as it was.", "A label such as K1 counts that element's sites, in the structure's order.", "Our list of phases has no other structure of this formula, so none was compared.", "The gap in r²SCAN is typically 20 to 30% too narrow, by our tests."], "values": {"formation_energy_eV_per_atom": -2.113, "energy_above_hull_meV_per_atom": 21, "cohesive_energy_eV_per_atom": 4.67, "band_gap_eV": 6.18, "gap_is_direct": false, "least_direct_gap_eV": 6.23, "density_g_per_cm3": 2.37, "volume_Å3_per_atom": 12.83, "magnetic_order": "none", "dimensions_of_bonding": 3, "is_polar": false, "nearest_neighbours_Å": {"H–O": 0.97, "P–O": 1.48, "Na–O": 2.36, "K–O": 2.72}, "neighbours": {"K1 and K2": "8 O at 2.72 to 3.13 Å [1 more O at 3.51 to 3.57 Å]", "Na1 and Na2": "6 O at 2.36 to 2.52 Å [NaO₆ octahedron, angles 81 to 105°]", "H1, H2, H3 and H4": "1 O at 0.97 to 0.98 Å, facing 1 O at 1.83 to 1.88 Å (O–H···O 154 to 173°)", "P1, P2, P3 and P4": "4 O at 1.48 to 1.63 Å", "O1 and O11": "1 P at 1.49 Å, 2 Na at 2.41 to 2.52 Å and 1 K at 2.84 Å", "O2, O4, O6 and O9": "2 P at 1.61 to 1.63 Å (128 to 129° apart) and 1 K at 2.81 to 3.03 Å", "O3, O5 and O10": "1 P at 1.48 to 1.49 Å, 1 Na at 2.37 to 2.49 Å and 2 K at 2.80 to 3.13 Å", "O7 and O14": "1 P at 1.49 Å, 1 Na at 2.36 to 2.40 Å and 1 K at 2.81 to 2.85 Å", "O8": "1 P at 1.49 Å and 1 Na at 2.38 Å", "O12 and O13": "2 H at 0.97 to 0.98 Å (102° apart), 1 Na at 2.38 Å and 1 K at 2.72 Å"}, "shortest_distances_of_other_pairs_Å": {"K–P": 3.35, "Na–Na": 3.71, "K–Na": 3.85}, "lowest_mixture_of_other_formulas": [{"formula": "KH2PO4", "space_group": "Fdd2", "share_of_atoms": 0.615, "formation_energy_eV_per_atom": -1.964, "structure_is_from": "the Materials Project"}, {"formula": "NaPO3", "space_group": "P-1", "share_of_atoms": 0.385, "formation_energy_eV_per_atom": -2.407, "structure_is_from": "the Materials Project"}], "energy_above_that_mixture_meV_per_atom": 21}, "measured": ["Measured at an unlisted temperature: a = 7.907 Å, b = 7.918 Å, c = 11.341 Å, α = 73.05°, β = 84.39° and γ = 89.94° (Averbuch-Pouchot and Durif, Journal of Solid State Chemistry, 1985; COD 1007173). The relaxed volume is 1.3% smaller. In the measured cell, the relaxed fractional coordinates put every atom but H within 0.12 Å of its measured place, and every H within 0.31 Å. A measured place of H is often rough, above all where it was found with X-rays, which hardly see H and put it too near the atom that it is bonded to.", "Measured: volume 12.99 Å³/atom (diffraction)."], "structure": {"cell": {"a": 7.867, "b": 7.886, "c": 11.284, "alpha": 73.34, "beta": 84.43, "gamma": 90.12}, "sites": [["K", "2i", 0.161, 0.237, 0.0622], ["K", "2i", 0.275, 0.3561, 0.4368], ["Na", "2i", 0.167, 0.8527, 0.5785], ["Na", "2i", 0.3765, 0.7903, 0.0765], ["H", "2i", 0.3121, 0.9989, 0.3444], ["H", "2i", 0.4797, 0.0388, 0.3881], ["H", "2i", 0.4548, 0.7791, 0.8416], ["H", "2i", 0.488, 0.4103, 0.1187], ["P", "2i", 0.0085, 0.5266, 0.2091], ["P", "2i", 0.0531, 0.8421, 0.2913], ["P", "2i", 0.2837, 0.0673, 0.7897], ["P", "2i", 0.3547, 0.4482, 0.7126], ["O", "2i", 0.0084, 0.1273, 0.588], ["O", "2i", 0.0327, 0.6311, 0.3116], ["O", "2i", 0.0347, 0.337, 0.2724], ["O", "2i", 0.0776, 0.0782, 0.8121], ["O", "2i", 0.1071, 0.6176, 0.0884], ["O", "2i", 0.1918, 0.4431, 0.8127], ["O", "2i", 0.2259, 0.9086, 0.2292], ["O", "2i", 0.3254, 0.9282, 0.7268], ["O", "2i", 0.3339, 0.2555, 0.6885], ["O", "2i", 0.3357, 0.582, 0.5922], ["O", "2i", 0.3497, 0.0576, 0.9103], ["O", "2i", 0.3574, 0.0317, 0.4126], ["O", "2i", 0.4906, 0.3032, 0.0921], ["O", "2i", 0.4892, 0.5509, 0.223]], "relaxed_in": "r²SCAN", "before_relaxation": {"source": "a measured one from the Crystallography Open Database", "space_group": "P-1", "cell": {"a": 7.907, "b": 7.918, "c": 11.341, "alpha": 73.05, "beta": 84.39, "gamma": 89.94}, "sites": [["K", "2i", 0.1579, 0.2365, 0.0614], ["K", "2i", 0.2739, 0.3589, 0.4377], ["Na", "2i", 0.1667, 0.8525, 0.5794], ["Na", "2i", 0.3765, 0.7903, 0.0776], ["H", "2i", 0.325, 0.999, 0.35], ["H", "2i", 0.451, 0.014, 0.404], ["H", "2i", 0.466, 0.77, 0.851], ["H", "2i", 0.483, 0.39, 0.116], ["P", "2i", 0.0082, 0.5271, 0.2092], ["P", "2i", 0.0533, 0.8404, 0.2908], ["P", "2i", 0.2815, 0.0679, 0.7895], ["P", "2i", 0.3531, 0.4472, 0.7125], ["O", "2i", 0.0071, 0.131, 0.589], ["O", "2i", 0.0332, 0.631, 0.3103], ["O", "2i", 0.0358, 0.3392, 0.2719], ["O", "2i", 0.077, 0.0796, 0.8018], ["O", "2i", 0.1049, 0.6176, 0.0889], ["O", "2i", 0.1911, 0.4431, 0.8115], ["O", "2i", 0.2246, 0.9073, 0.229], ["O", "2i", 0.3238, 0.9305, 0.7273], ["O", "2i", 0.3323, 0.2554, 0.6893], ["O", "2i", 0.3348, 0.5797, 0.5925], ["O", "2i", 0.3459, 0.0575, 0.9095], ["O", "2i", 0.3567, 0.0354, 0.4123], ["O", "2i", 0.4879, 0.3038, 0.0907], ["O", "2i", 0.4922, 0.5506, 0.224]]}}, "notes_on_the_results": {"notes": ["DFT reaches this structure both by itself and after a learned potential has taken the relaxation's first steps. No distortion of lower symmetry was looked for, except any that an order of spins or orbitals brings, so the crystal may be unstable against one.", "Through its 6 O, each Na shares an edge with 1 Na, and corners with 5 P. Through their 4 O, P1 and P4 each share corners with 2 Na and 2 P (P–O–P 128 to 129°). Through their 4 O, P2 and P3 each share corners with 3 Na and 2 P (P–O–P 128 to 129°). That count leaves out K.", "The formation energy is relative to bcc K, bcc Na, H₂ molecules, black P (measured enthalpies usually start from red P or else from white P, which lies higher) and O₂ molecules.", "The relaxed crystal is itself among the listed phases, one from the Materials Project, and the Materials Project or the COD lists a sample in its space group.", "No moments survive from a start with parallel spins.", "The band gap is indirect, from the zone-boundary point k = (0.5, 0.5, 0.5) to Γ. The least direct gap lies at Γ. Here k is in the reciprocal axes of the conventional cell."]}, "run_times": {"relaxation_and_ground_state": ["The learned potential PET-MAD, first guess at the structure, which DFT may not use (52 atoms): 25 s on 4 vCPUs (AMD EPYC).", "r²SCAN single point, 3 runs (52 atoms): from 18 s (18 k-points, spin-polarised) to 31 s (72 k-points) on 16 vCPUs (AMD EPYC), summing to 69 s.", "r²SCAN relaxation, 2 runs (52 atoms): 23 s (18 k-points, 7 steps) and 23 s (12 k-points, 9 steps) on 16 vCPUs (AMD EPYC).", "r²SCAN single point with band energies, 2 runs (52 atoms, 18 k-points): 23 s (bands at 29 k-points) and 39 s (bands at 95 k-points) on 16 vCPUs (AMD EPYC).", "Together these used 49 vCPU-minutes."]}}